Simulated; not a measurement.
{"material": "amorphous SiO₂/largely crystalline HfO₂ with an oxide layer of 75% Tc and 25% Be", "family": "dipole layers between amorphous silica and largely crystalline hafnia", "design": {"dopant": "Be", "codopant": "Tc", "share": 75}, "added_cations_1e14_per_cm2": {"Be": 1.81, "Tc": 5.44}, "method": "Learned potentials made this structure. NEP89 quenched the two films, and PET-MAD relaxed them, and then, with every mass set to 25 u, melted the middle of the stack at 5000 K, held it at 3200 K for 4.5 ps, cooled it to 1400 K in 9 ps and then to 100 K, and relaxed it. r²SCAN at 500 eV (PAW, Γ point, dipole correction) then relaxed it for up to 12 steps, towards 0.12 eV/Å. Atoms tagged 0 stayed where the potentials put them, and those tagged 2 moved as one body. The undoped stacks' and crystalline oxides' values were calculated beforehand in the DFT code, with the same PAW files. A threshold shift is the vacuum step of a blank, which is the same stack with a layer of HfO₂, less this stack's. In trials with Tc alone, no chain of bonds joined the silica to the hafnia in 8 of 11 cells. The shift of such a cell is that of two separate faces with the oxide between them, and not of a bonded gate stack.", "check_against_measurements": "This method missed its check: for six elements, differences between mean shifts were 0.32 V off, where 0.25 was allowed and predicting no change gives 0.44. That supports a large change's direction, and not its size. The other quantities are unchecked. No measured shift was compared for Be. No measured shift was compared for Tc.", "limits": "There is no silicon channel, gate metal or fixed charge, and the layer was put at the interface by hand. The potentials have no explicit long-range electrostatics. PET-MAD's energies favour large dipoles more than r²SCAN's do, so it probably exaggerates differences between layers. The slab's free faces can set its gap. The melt's height is fixed by an assumed volume for each oxide, which the added thickness mostly repeats.", "note": "This is one small glass. Its step scatters from glass to glass by 0.6 to 1.2 V, depending on the layer, so only the mean of many is a prediction. A state's shares are as the DFT code divides it among the atoms, and another division would give other shares.", "zero_of_the_shifts": "The blank only adds HfO₂ to HfO₂, which should shift nothing, yet its vacuum step lies 0.26 ± 0.05 V from that of the stack with no layer, for an unknown cause. So the zero of these shifts is unsure by about that much, and those from the blank were mostly more negative than the measured ones.", "r2SCAN": {"vacuum_step_hafnia_less_silica_eV": -2.617, "slab_gap_eV": 0.27, "highest_filled_state_shares": {"O": 0.96, "Si": 0.03, "Hf": 0.0, "Tc": 0.0, "Be": 0.0}, "lowest_empty_state_shares": {"O": 0.45, "Si": 0.0, "Hf": 0.03, "Tc": 0.52, "Be": 0.0}, "threshold_shift_V": 0.915, "largest_force_left_eV_per_angstrom": 0.557, "dopants": {"Be": {"effective_coordination_number": 2.89, "oxygen_bond_angstrom": 1.528, "share_of_its_oxygens_on_Si": 0.4, "share_of_its_oxygens_on_Hf": 0.2}, "Tc": {"effective_coordination_number": 4.39, "oxygen_bond_angstrom": 1.769, "share_of_its_oxygens_on_Si": 0.17, "share_of_its_oxygens_on_Hf": 0.45}}, "Si_O_Si_bridges": 44, "oxygens_on_one_Si": 8, "O_O_bonds": 0}, "structure_from_the_learned_potentials": {"cell_angstrom": [10.5, 10.5, 31.0], "elements": "O O O O O Si Si Si Si O Si Si O O O O O O O O Si Si O O Si Si O O O O Si O O Si Si O O Si O O Si Si Si Si O Si O O O O O O Si Si O O O Si O O O O O Si O O O O O Si O O Hf O Hf Hf Hf Hf O O O O O O O O O O O Hf O O O O O O O O O O O O O O Hf Hf Hf O O O O O Hf Hf Hf O O O O O Hf Hf Hf Hf Hf Hf O Hf O Hf Hf O O O O O Hf Hf O O Hf O O O Tc O O Tc O O O O O O O Tc O O Tc O O Tc O Tc O O O O O O Be O O Be O", "tags": "0110100111100100111001010110001111000011111110111000011100000000001110012211112111212112212221211212122112122121212112121221222211221111212221121111111111111111111111111111111", "positions_angstrom": [[1.5, 6.109, 8.501], [8.548, 3.138, 10.075], [0.421, 9.872, 15.446], [9.453, 1.032, 5.174], [2.105, 6.308, 12.109], [4.208, 8.184, 6.179], [9.647, 2.476, 5.969], [8.016, 6.109, 11.73], [10.016, 7.38, 11.617], [4.072, 10.038, 10.875], [8.314, 4.516, 9.286], [3.072, 6.487, 8.368], [7.533, 4.379, 7.871], [0.39, 10.204, 18.255], [8.498, 3.562, 5.556], [2.8, 2.696, 7.493], [2.088, 1.578, 9.679], [2.251, 3.975, 10.896], [6.937, 5.514, 12.758], [9.347, 2.106, 7.532], [7.524, 4.675, 6.284], [1.454, 5.566, 17.696], [7.769, 8.031, 7.613], [2.825, 1.676, 12.114], [6.704, 9.218, 7.643], [0.009, 6.536, 8.759], [0.622, 5.203, 16.279], [3.265, 4.152, 5.409], [8.193, 6.123, 5.9], [9.105, 8.671, 5.373], [1.811, 2.401, 11.047], [5.293, 0.822, 12.764], [9.253, 0.664, 9.69], [6.496, 1.55, 11.847], [9.963, 10.041, 5.686], [0.976, 9.902, 5.166], [5.645, 8.907, 6.458], [2.952, 1.328, 8.358], [6.315, 0.856, 10.395], [0.212, 2.196, 11.36], [5.736, 4.385, 12.722], [3.094, 5.359, 11.194], [9.195, 1.852, 10.823], [3.776, 0.356, 12.268], [9.75, 5.138, 8.926], [2.338, 2.895, 5.937], [8.143, 1.439, 12.032], [3.53, 6.306, 9.928], [8.378, 7.741, 11.756], [3.351, 7.867, 7.532], [0.69, 3.065, 5.805], [9.98, 10.101, 7.308], [4.397, 5.188, 6.047], [5.193, 10.404, 9.76], [5.874, 9.131, 9.048], [4.097, 7.63, 12.791], [5.934, 4.643, 5.844], [2.359, 10.478, 5.781], [3.961, 5.355, 7.616], [3.424, 9.337, 5.359], [2.252, 0.192, 7.414], [2.692, 1.472, 5.187], [4.458, 0.77, 8.622], [8.807, 7.499, 6.506], [10.143, 7.243, 7.369], [4.354, 6.725, 5.432], [10.407, 7.513, 10.037], [7.548, 5.567, 10.258], [6.176, 3.123, 11.796], [9.003, 0.622, 8.089], [7.481, 0.161, 7.66], [4.435, 5.019, 11.991], [3.943, 5.033, 25.405], [5.093, 3.282, 25.83], [8.282, 8.521, 21.733], [0.394, 3.474, 20.182], [3.015, 4.978, 21.746], [0.346, 6.866, 20.423], [10.343, 3.292, 25.834], [1.544, 10.303, 22.192], [5.669, 6.722, 18.561], [9.346, 3.102, 21.561], [2.651, 3.29, 25.78], [4.293, 0.667, 18.928], [5.414, 5.034, 24.016], [1.554, 3.339, 22.164], [1.634, 6.837, 22.152], [5.413, 8.535, 24.013], [10.34, 10.291, 25.829], [5.678, 10.053, 20.216], [7.898, 10.289, 25.779], [7.94, 8.539, 23.822], [5.414, 1.537, 24.011], [6.697, 6.807, 22.204], [2.649, 10.287, 25.776], [9.303, 6.765, 22.016], [1.336, 1.566, 20.24], [2.693, 1.542, 23.821], [6.555, 8.121, 16.331], [2.691, 8.541, 23.817], [9.594, 8.514, 20.178], [5.09, 10.286, 25.826], [5.088, 6.784, 25.828], [9.561, 2.811, 18.279], [2.945, 8.621, 21.698], [1.279, 10.292, 24.303], [2.766, 1.566, 21.707], [7.942, 5.038, 23.824], [10.339, 6.788, 25.83], [6.689, 3.114, 18.497], [7.897, 6.792, 25.779], [6.869, 5.268, 20.318], [6.532, 3.286, 24.304], [8.078, 1.458, 21.698], [1.282, 3.292, 24.305], [2.234, 7.517, 14.687], [6.832, 8.214, 20.278], [7.943, 1.541, 23.823], [9.671, 5.136, 20.144], [7.9, 3.289, 25.781], [5.705, 3.498, 20.187], [3.941, 8.535, 25.402], [9.192, 8.538, 25.407], [8.337, 4.955, 21.687], [6.528, 6.785, 24.305], [9.195, 5.038, 25.408], [2.647, 6.79, 25.772], [3.946, 1.535, 25.405], [0.73, 6.76, 18.442], [7.699, 1.422, 18.389], [6.53, 10.287, 24.304], [0.163, 8.541, 24.017], [5.101, 5.862, 15.839], [6.856, 3.363, 22.118], [0.222, 2.448, 15.745], [8.658, 4.164, 16.182], [9.195, 1.541, 25.408], [0.219, 10.239, 20.449], [0.165, 1.544, 24.017], [2.692, 5.036, 23.819], [1.277, 6.79, 24.301], [6.795, 10.141, 22.074], [6.743, 10.226, 18.579], [0.163, 5.04, 24.015], [4.215, 1.711, 17.496], [2.819, 9.793, 13.093], [2.861, 1.152, 16.697], [9.956, 9.87, 16.818], [4.252, 3.49, 16.569], [6.463, 1.529, 20.416], [9.369, 10.287, 22.04], [3.979, 3.144, 18.862], [4.476, 5.29, 20.245], [9.0, 0.965, 19.893], [5.621, 1.218, 16.686], [2.47, 7.917, 13.096], [9.644, 5.783, 11.97], [4.426, 8.308, 20.214], [10.149, 3.65, 16.755], [4.007, 10.456, 21.526], [1.689, 5.068, 20.325], [5.27, 7.236, 16.924], [1.601, 8.651, 20.273], [5.566, 6.797, 20.687], [1.04, 4.02, 18.224], [8.7, 0.623, 16.712], [9.232, 8.373, 16.96], [4.066, 3.14, 21.572], [4.213, 6.811, 22.049], [3.044, 5.606, 17.652], [4.956, 4.313, 15.483], [3.948, 8.269, 16.9], [0.606, 8.213, 12.485], [3.722, 4.263, 17.783], [5.414, 3.858, 14.169]]}, "structure_after_r2SCAN": {"cell_angstrom": [10.5, 10.5, 31.0], "elements": "O O O O O Si Si Si Si O Si Si O O O O O O O O Si Si O O Si Si O O O O Si O O Si Si O O Si O O Si Si Si Si O Si O O O O O O Si Si O O O Si O O O O O Si O O O O O Si O O Hf O Hf Hf Hf Hf O O O O O O O O O O O Hf O O O O O O O O O O O O O O Hf Hf Hf O O O O O Hf Hf Hf O O O O O Hf Hf Hf Hf Hf Hf O Hf O Hf Hf O O O O O Hf Hf O O Hf O O O Tc O O Tc O O O O O O O Tc O O Tc O O Tc O Tc O O O O O O Be O O Be O", "tags": "0110100111100100111001010110001111000011111110111000011100000000001110012211112111212112212221211212122112122121212112121221222211221111212221121111111111111111111111111111111", "positions_angstrom": [[1.5, 6.109, 8.501], [8.511, 3.148, 10.109], [0.111, 10.873, 15.642], [9.453, 1.032, 5.174], [2.13, 6.283, 12.13], [4.208, 8.184, 6.179], [9.647, 2.476, 5.969], [8.008, 6.17, 11.714], [10.023, 7.401, 11.599], [4.113, 10.052, 10.898], [8.301, 4.522, 9.293], [3.072, 6.487, 8.368], [7.533, 4.379, 7.871], [-0.279, 10.82, 18.426], [8.498, 3.562, 5.556], [2.8, 2.696, 7.493], [2.101, 1.57, 9.688], [2.255, 3.965, 10.903], [6.924, 5.659, 12.779], [9.347, 2.106, 7.532], [7.524, 4.675, 6.284], [0.791, 6.155, 17.739], [7.769, 8.031, 7.613], [2.821, 1.665, 12.126], [6.704, 9.218, 7.643], [0.012, 6.536, 8.753], [-0.076, 5.984, 16.3], [3.265, 4.152, 5.409], [8.193, 6.123, 5.9], [9.105, 8.671, 5.373], [1.811, 2.394, 11.048], [5.294, 0.806, 12.826], [9.24, 0.671, 9.692], [6.498, 1.591, 11.952], [9.963, 10.041, 5.686], [0.976, 9.902, 5.166], [5.645, 8.907, 6.458], [2.952, 1.328, 8.358], [6.211, 1.071, 10.44], [0.207, 2.197, 11.352], [5.718, 4.543, 12.85], [3.102, 5.349, 11.183], [9.183, 1.854, 10.827], [3.789, 0.356, 12.284], [9.74, 5.148, 8.955], [2.338, 2.895, 5.937], [8.147, 1.396, 12.038], [3.521, 6.314, 9.93], [8.394, 7.792, 11.712], [3.351, 7.867, 7.532], [0.69, 3.065, 5.805], [9.98, 10.101, 7.308], [4.397, 5.188, 6.047], [5.218, 10.475, 9.784], [5.933, 9.206, 9.092], [4.107, 7.542, 12.914], [5.934, 4.643, 5.844], [2.359, 10.478, 5.781], [3.961, 5.355, 7.616], [3.424, 9.337, 5.359], [2.252, 0.192, 7.414], [2.692, 1.472, 5.187], [4.458, 0.77, 8.622], [8.807, 7.499, 6.506], [10.143, 7.243, 7.369], [4.354, 6.725, 5.432], [10.432, 7.517, 10.032], [7.533, 5.576, 10.268], [6.273, 3.15, 12.24], [9.003, 0.622, 8.089], [7.481, 0.161, 7.66], [4.474, 4.97, 11.913], [3.287, 5.599, 25.604], [4.437, 3.848, 26.029], [7.587, 9.083, 21.894], [-0.746, 3.895, 19.981], [2.085, 5.446, 21.897], [-0.377, 7.366, 20.53], [9.687, 3.857, 26.033], [0.818, 10.866, 22.361], [4.837, 7.238, 18.787], [8.63, 3.777, 21.779], [1.995, 3.855, 25.98], [3.817, 1.248, 18.954], [4.757, 5.599, 24.215], [0.93, 3.854, 22.5], [1.035, 7.351, 22.229], [4.756, 9.101, 24.212], [9.683, 10.856, 26.028], [4.99, 10.664, 20.435], [7.241, 10.855, 25.978], [7.283, 9.104, 24.021], [4.758, 2.102, 24.21], [6.109, 7.319, 22.393], [1.992, 10.852, 25.975], [8.684, 7.331, 22.176], [0.548, 2.215, 20.433], [2.036, 2.107, 24.02], [6.218, 8.677, 16.85], [2.034, 9.106, 24.016], [8.856, 9.076, 20.32], [4.434, 10.851, 26.025], [4.432, 7.349, 26.028], [8.708, 3.498, 18.124], [2.184, 9.253, 21.865], [0.622, 10.857, 24.502], [1.973, 2.164, 21.893], [7.285, 5.603, 24.023], [9.683, 7.354, 26.029], [5.98, 3.619, 18.754], [7.24, 7.358, 25.978], [6.012, 5.878, 20.519], [5.876, 3.851, 24.503], [7.358, 2.116, 21.873], [0.625, 3.858, 24.504], [2.16, 7.532, 14.69], [6.058, 8.7, 20.489], [7.287, 2.107, 24.022], [8.749, 5.732, 20.161], [7.244, 3.855, 25.98], [4.924, 4.057, 20.388], [3.285, 9.1, 25.601], [8.535, 9.104, 25.606], [7.6, 5.591, 21.858], [5.871, 7.351, 24.504], [8.538, 5.604, 25.607], [1.991, 7.356, 25.971], [3.29, 2.101, 25.604], [0.162, 7.32, 18.61], [7.078, 2.014, 18.372], [5.873, 10.852, 24.503], [-0.494, 9.106, 24.216], [4.765, 6.493, 15.987], [6.151, 3.997, 22.31], [-0.919, 3.441, 15.476], [7.795, 5.284, 16.394], [8.539, 2.106, 25.607], [-0.503, 10.829, 20.561], [-0.492, 2.11, 24.216], [2.036, 5.601, 24.018], [0.62, 7.355, 24.5], [6.103, 10.662, 22.262], [6.313, 10.819, 18.985], [-0.494, 5.605, 24.214], [3.88, 2.368, 17.576], [2.86, 9.771, 13.12], [2.628, 1.819, 16.632], [9.504, 10.531, 16.848], [4.001, 4.142, 16.702], [5.646, 2.123, 20.788], [8.618, 10.917, 22.084], [3.323, 3.74, 18.914], [3.625, 5.911, 20.499], [8.414, 1.923, 20.016], [5.378, 1.822, 16.896], [2.476, 7.91, 13.104], [9.623, 5.82, 11.98], [3.683, 8.858, 20.41], [9.283, 4.556, 16.68], [3.249, 11.049, 21.619], [0.697, 5.398, 20.529], [4.806, 7.827, 17.128], [0.844, 9.227, 20.456], [4.789, 7.36, 20.956], [0.185, 4.657, 18.181], [8.132, 1.147, 16.768], [9.015, 8.94, 16.68], [3.293, 3.672, 21.641], [3.667, 7.448, 22.338], [2.366, 6.092, 17.633], [4.747, 4.94, 15.596], [3.529, 8.894, 16.895], [0.629, 8.209, 12.482], [3.198, 4.858, 17.806], [5.27, 4.383, 14.36]]}, "run_times": ["melt and quench of 2 cells with the learned potential PET-MAD, 64 runs (175 atoms): 2,237 to 7,540 s each on 4 vCPUs (AMD EPYC, Intel Xeon).", "r²SCAN relaxation, 126 runs (175 atoms): 213 to 1,659 s each on 16 vCPUs (AMD EPYC, Intel Xeon).", "HSE06 single point, 3 runs (175 atoms): 982 to 1,616 s each on 16 vCPUs (AMD EPYC, Intel Xeon)."]}